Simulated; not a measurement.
{"formula": "Al2S3", "space_group": "R-3c", "property": "dielectric response", "method": {"name": "r²SCAN perturbation theory, at 0 K", "program": "dft", "known_error": "In our tests against measurements, in r²SCAN, electronic permittivities of main-group and closed-shell compounds were typically 4% too high (65 crystals), and static ones under 20 were 4% off (85, mostly measured at room temperature)."}, "notes": ["The indices and the reflectance, at normal incidence, hold well below the gap and above the vibrations, and the polarisability is by Clausius and Mossotti's relation. A single permittivity is a mean over directions, and the single index and the reflectance follow from the mean electronic permittivity. The principal indices are listed lowest first, and the birefringence is their spread.", "Tensors have x along a and y in the plane of a and b, and a Born tensor is that of the atom at its site's listed position, with a row for each direction of the field.", "The listed frequencies are harmonic, at Γ and transverse, with each degenerate set given once. Stability away from Γ wasn't calculated.", "The remaining notes are on the crystal's structure and ground state.", "A real form can lie above another if it is made at high pressure or temperature. DFT can also misrank two forms, as r²SCAN puts rutile above anatase, and hcp Co above bcc.", "The gap in r²SCAN is typically 20 to 30% too narrow, by our tests."], "caution": "Some of these results are doubtful; see the notes after them.", "values": {"static_permittivity": 14.4, "electronic_permittivity": 6.44, "ionic_permittivity": 7.94, "refractive_index": 2.54, "principal_refractive_indices": [2.523, 2.523, 2.564], "birefringence": 0.04, "reflectance_below_the_gap": 0.189, "electronic_polarisability_Å3_per_formula_unit": 13.3, "static_permittivity_tensor": [[13.1, 0, 0], [0, 13.1, 0], [0, 0, 17.0]], "electronic_permittivity_tensor": [[6.37, 0, 0], [0, 6.37, 0], [0, 0, 6.57]], "born_charges_e": [{"site": "Al", "mean": 3.34, "tensor": [[3.33, 0.16, 0], [-0.16, 3.33, 0], [0, 0, 3.35]]}, {"site": "S", "mean": -2.23, "tensor": [[-2.28, 0, 0], [0, -2.16, 0.52], [0, 0.68, -2.23]]}], "infrared_active_frequencies_cm-1": [226, 226, 256, 309, 338, 359], "permittivity_that_each_adds": [0.83, 1.69, 0.03, 1.77, 1.12, 2.5], "other_optical_frequencies_cm-1": [174, 191, 204, 216, 257, 306, 346, 360, 364, 379, 407, 411], "highest_polar_longitudinal_frequency_cm-1": 487}, "structure": {"cell": {"a": 6.04, "c": 16.372}, "sites": [["Al", "12c", 0, 0, 0.1514], ["S", "18e", 0.3066, 0, 0.25]], "relaxed_in": "r²SCAN", "starting_structure": "a calculated one from the Materials Project"}, "ground_state": {"method": "r²SCAN", "program": "dft", "energy_above_hull_meV_per_atom": 38, "magnetic_order": "none"}, "notes_on_the_results": {"notes": ["The k-mesh may be coarse for the vibrations. It wasn't refined further, since a small error in their forces would change the static permittivity by under 4%.", "Of the 7.94 that the ions add to the mean permittivity, 2.50 comes from the vibration at 359 cm⁻¹ (kinetic energy 55% Al and 45% S), 1.77 from that at 309 cm⁻¹ (69% S and 31% Al) and 1.69 from that at 226 cm⁻¹ (67% S and 33% Al). The lowest vibration that adds 0.1 or more is at 226 cm⁻¹ (52% Al and 48% S), and adds 0.83. The polar vibrations' mean frequency, weighted by what each adds and taken over inverse squares, is 285 cm⁻¹.", "The lowest optical vibration's kinetic energy is 72% Al and 28% S, and the highest one's 80% S and 20% Al.", "The structure's symmetry forbids piezoelectricity.", "The remaining notes are on the crystal's structure and ground state.", "The crystal lies 38 meV per atom above another structure of this formula, one from the Materials Project in space group I4_1/amd."]}, "run_times": {"this_property": ["r²SCAN DFPT Γ-point phonons, permittivity and Born charges with their ground state (10 atoms, 4×4×4 k-mesh, further k-points of its own for the field's response): 15 s on 16 vCPUs (AMD EPYC)."]}}